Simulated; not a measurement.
{"formula": "EuRh3C", "space_group": "Pm-3m", "property": "Mössbauer parameters", "of": {"nucleus": "151Eu"}, "method": {"name": "r²SCAN", "program": "dft", "known_error": "In our tests its isomer shifts missed 26 measured ones by 1.3 mm/s on average, of a range of 14."}, "notes": ["The parameters are for atoms at rest. Velocities are for the γ ray of 21.54 keV.", "The isomer shift is against EuF₃, from the density at the nucleus by a straight line that is fitted to the measured shifts of 26 sites. It spreads the shifts of Eu(II) about half as widely again as they are measured. For Eu(III) it has held only in oxides and a fluoride. Beside Cl and Br, r²SCAN left that ion partly divalent, and its shift 4 mm/s too low. We haven't compared this nucleus's calculated couplings with measured ones.", "Spin–orbit coupling is left out, which can move the gradients at and beside Eu. In our tests it moved some heavy elements' by next to nothing, and Bi's in Bi₂Se₃ by over half.", "In a metal, Eu that is really trivalent or of intermediate valence can come out too nearly divalent, with a shift that is several mm/s too low.", "The remaining notes are on the crystal's structure and ground state.", "r²SCAN puts Eu's filled 4f levels too high, which narrows the gap of a compound of divalent Eu or closes it, and its volume can be 5% too small. It also binds trivalent Eu too weakly, by about 0.6 eV for each Eu atom beyond its usual error, in our test against measurement.", "r²SCAN can choose the wrong magnetic order in a metal."], "caution": "Some of these results are doubtful; see the notes after them.", "values": {"sites": {"Eu": {"isomer_shift_mm_per_s": 0.3, "quadrupole_coupling_mm_per_s": null}}}, "structure": {"cell": {"a": 4.184}, "sites": [["Eu", "1a", 0, 0, 0], ["Rh", "3c", 0, 0.5, 0.5], ["C", "1b", 0.5, 0.5, 0.5]], "relaxed_in": "r²SCAN", "starting_structure": "a calculated one from the Materials Project"}, "ground_state": {"method": "r²SCAN", "program": "dft", "energy_above_hull_meV_per_atom": 24, "magnetic_order": "antiferromagnetic"}, "notes_on_the_results": {"notes": ["At Eu the quadrupole coupling comes out as 0.21 mm/s in size. That isn't given as a value, since a coarser mesh of k-points changes it by 0.84 mm/s.", "No quadrupole coupling is given as a value, since the f shell isn't half full, and this calculation can't be relied on for which of its orbitals are filled.", "No hyperfine field is given, since in our tests at Eu and Gd its contact part was 3 to 8 times the whole measured field.", "The structure's symmetry would allow no gradient at Eu, but the magnetic order, or a distortion too slight to be shown, breaks that symmetry."]}, "run_times": {"this_property": ["r²SCAN single point with electric field gradients, 2 runs (10 atoms, spin-polarised): 92 s (1,296 k-points) and 2.4 min (2,600 k-points) on 16 vCPUs (AMD EPYC)."]}}